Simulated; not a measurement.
{"formula": "RhAsTe", "space_group": "Pca2_1", "property": "spin–orbit splittings at the band edges", "method": {"name": "r²SCAN with spin–orbit coupling", "program": "dft", "known_error": "In our tests on 11 semiconductors with no atom heavier than tellurium, r²SCAN's split-off energies were typically 5% under the measured ones (in Carrier and Wei, arXiv:cond-mat/0403409), while its gaps are usually too narrow, and its spin splittings have had only one test against measurement (Sakano et al., arXiv:1205.3005)."}, "notes": ["The bands, and so the gap, were made self-consistent with spin–orbit coupling, with no atom moved.", "Coordinates of k are in the reciprocal axes of the conventional cell."], "caution": "The crystal's structure or ground state is in some doubt; see the notes after the results.", "values": {"r²SCAN_gap_without_the_coupling_eV": 0.61, "r²SCAN_gap_with_the_coupling_eV": 0.57, "valence_top_at": "near k = (0.38, 0.35, 0)", "conduction_bottom_at": "near k = (0, 0.08, 0)", "valence_spin_splitting_meV": 88, "conduction_spin_splitting_meV": 13}, "structure": {"cell": {"a": 6.204, "b": 6.217, "c": 6.206}, "sites": [["Rh", "4a", 0.0109, 0.2345, 0], ["As", "4a", 0.1251, 0.1197, 0.3709], ["Te", "4a", 0.1185, 0.6365, 0.1152]], "relaxed_in": "r²SCAN", "starting_structure": "a calculated one from the Alexandria database"}, "ground_state": {"method": "r²SCAN", "program": "dft", "energy_above_hull_meV_per_atom": 8, "magnetic_order": "none"}, "notes_on_the_results": {"notes": ["Without the coupling, neither edge is a threefold level that lies clear of the other bands, so no split-off energy is given.", "Spins at the valence edge: the band's two branches lie 88 meV apart. The edge lies 0.191 Å⁻¹ from the zone-boundary point k = (0.5, 0.5, 0), where time reversal makes them meet, and 377 meV higher than the band there. That is more than the splitting, so the edge has been moved by something else, and no linear coefficient describes it.", "Spins at the conduction edge: the band's two branches lie 13 meV apart. The edge lies 0.084 Å⁻¹ from Γ, where time reversal makes them meet, and 22 meV lower than the band there. That is more than the splitting, so the edge has been moved by something else, and no linear coefficient describes it. Close to Γ the band's branches part by 2αk, with α of 0.23 eV Å along [0 1 0], 0.10 along [1 0 0], and next to nothing at right angles to both, which doesn't count as the edge's.", "The remaining notes are on the crystal's structure and ground state.", "The crystal lies 8 meV per atom above another structure of this formula, one built by analogy in space group Pbca.", "Without spin–orbit coupling, a narrow gap in r²SCAN of a compound of Sb, Te, Hg or Tl can be too wide as well as too narrow."]}, "run_times": {"this_property": ["r²SCAN+SOC single point with band energies (12 atoms, 54 k-points, with a search for the band edges over many further k-points): 68 s on 16 vCPUs (AMD EPYC)."]}}